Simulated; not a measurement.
{"formula": "C6H2N2S2", "space_group": "P-1", "property": "orbital make-up of the electronic states", "method": {"name": "r²SCAN+rVV10, with Löwdin's projections of the states", "program": "our DFT code", "known_error": "In our tests on 61 crystals, our DFT code and VASP agreed within 0.05 eV on a centre and 1 point on a share nine times in ten, but another choice of orbitals often changes a share by 10 to 60% of itself, and typically moves a centre by 0.1 eV, or by 0.3 for an early metal's d and 0.7 for a metal's p."}, "notes": ["Our DFT code projects the states on free atoms' orbitals, made orthogonal by Löwdin's method, and our own script averages over energy, so counts and shares are approximate.", "A shell's centre is the mean energy of the middle 80% of its filled states, over all its element's atoms, and its marks are the means around their 10% and 90% points. Its count includes its share of the bonds, so a formally empty shell has one too.", "Energies are from the valence-band top, and states are counted down to −12 eV. A shell may have gaps between its marks, so its centre is a mean and needn't be a level. Weight in a distant band can pull a mark far out, and the centre too.", "The shares of the highest filled and the lowest empty state are means over any states that are degenerate with them. Those within 0.3 eV can differ, since a flatter band nearby can outweigh that state.", "The rest of the states lies in shells that aren't named, such as most elements' outer s, or in no orbital, as between the atoms.", "The remaining notes are on the crystal's structure and ground state.", "In a crystal of molecules, the gap in r²SCAN+rVV10 was typically 35 to 45% narrower than by G₀W₀ in our tests."], "caution": "Some of these results are doubtful; see the notes after them.", "structure": {"cell": {"a": 5.559, "b": 8.027, "c": 8.646, "alpha": 109.85, "beta": 104.28, "gamma": 107.03}, "sites": [["C", "2i", -0.0036, -0.0039, 0.2516], ["C", "2i", 0.0441, 0.2619, 0.1686], ["C", "2i", 0.1593, 0.1722, 0.2608], ["C", "2i", 0.1816, 0.3115, 0.7082], ["C", "2i", 0.4033, 0.3065, 0.8085], ["C", "2i", 0.441, 0.2622, 0.3621], ["H", "2i", 0.1761, 0.4211, 0.663], ["H", "2i", 0.3877, 0.5893, 0.1406], ["N", "2i", 0.0549, 0.6697, 0.9129], ["N", "2i", 0.3267, 0.6664, 0.5525], ["S", "2i", 0.1277, 0.8748, 0.3535], ["S", "2i", 0.3503, 0.114, 0.8625]], "relaxed_in": "r²SCAN+rVV10", "starting_structure": "a measured one from the Crystallography Open Database"}, "values": {"filled_shells": {"C 2p": {"electrons_per_atom": 2.6, "centre_eV": -5.63, "lower_mark_eV": -10.4, "upper_mark_eV": -1.9}, "H 1s": {"electrons_per_atom": 0.6, "centre_eV": -7.04, "lower_mark_eV": -10.0, "upper_mark_eV": -4.7}, "N 2p": {"electrons_per_atom": 3.5, "centre_eV": -3.78, "lower_mark_eV": -4.9, "upper_mark_eV": -1.9}, "S 3p": {"electrons_per_atom": 3.7, "centre_eV": -4.29, "lower_mark_eV": -8.3, "upper_mark_eV": -1.6}}, "shares_within_0.3_eV_of_the_valence_band_top_percent": {"C 2p": 46, "S 3p": 29, "N 2p": 24, "the rest": 1}, "shares_within_0.3_eV_of_the_conduction_band_bottom_percent": {"C 2p": 53, "S 3p": 27, "N 2p": 13, "the rest": 7}, "shares_of_the_highest_filled_state_percent": {"C 2p": 46, "S 3p": 30, "N 2p": 23, "the rest": 1}, "shares_of_the_lowest_empty_state_percent": {"C 2p": 52, "S 3p": 27, "N 2p": 14, "the rest": 7}}, "ground_state": {"method": "r²SCAN+rVV10", "program": "our DFT code", "energy_above_hull_meV_per_atom": 402, "magnetic_order": "none"}, "notes_on_the_results": {"notes": ["What a shell has below the lowest energy that is counted, as in the 2s bands of N, O and F, is left out, so its count can be short. That limit may run through a band here, so the marks and centres of C 2p and H 1s may depend on it.", "The remaining notes are on the crystal's structure and ground state.", "Its volume ends 6% smaller than in the measured structure from which it began. The calculation leaves out thermal and zero-point expansion."]}, "run_times": {"this_property": ["Our DFT code, r²SCAN+rVV10 single point with density of states (24 atoms, 80 k-points, 704-point k-mesh for the density of states): 48 s on 16 vCPUs (AMD EPYC)."]}}